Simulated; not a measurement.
{"formula": "SrCaAl4O8", "space_group": "Imm2", "property": "phonon spectrum", "method": {"name": "harmonic phonons by finite displacements in r²SCAN", "program": "The DFT code for the forces and phonopy 4.13 for the interpolation, with our own scripts for the force constants and sums", "known_error": "In our tests of r²SCAN on insulators without moments, the highest optical frequency at Γ, without any longitudinal shift, was typically 1.3% from the measured one (91 crystals) and the entropy at 298 K 1.2% (62), with nine in ten within about 6 and 4%, but one soft polar mode was 30% too low."}, "notes": ["The force constants are from frozen waves at 5 distinct wavevectors, on a superlattice that is at least 9 Å across.", "The LO–TO splitting is from Born charges and ε∞ found by perturbation theory with r²SCAN.", "The optical frequencies at Γ are without the shift of the longitudinal modes.", "On a superlattice under 10 Å across the displacements may be off by 5% or more, since it has few of the long waves on which they rest.", "The sums over the modes are given whether or not the crystal survives to each temperature, and leave out anharmonicity and thermal expansion.", "An instability between the calculated wavevectors could be missed, as could a weak one to a uniform strain.", "The Debye temperature is that of a Debye spectrum with the same mean frequency, and can lie far from the usual one, which rests on the sound waves.", "The dispersion's lines are in the reciprocal axes of the conventional cell, and run from Γ up to the wave that doubles the primitive cell. A point with * is interpolated, which is least sure for the lowest branches, and can make a real mode imaginary. At ζ = 0 the longitudinal modes have their shift for that direction. On a superlattice under 10 Å across, a low mode with * can be off by half or more, as one was in our test of HfVGe.", "Wavevectors q are in the reciprocal axes of the conventional cell. After ≡ comes the shortest equivalent one.", "The remaining notes are on the crystal's structure and ground state.", "The gap in r²SCAN is typically 20 to 30% too narrow, by our tests."], "structure": {"cell": {"a": 7.99, "b": 8.928, "c": 4.985}, "sites": [["Sr", "2a", 0, 0, 0], ["Ca", "2b", 0, 0.5, 0.4485], ["Al", "8e", 0.2084, 0.3336, 0.9738], ["O", "4c", 0.1969, 0, 0.5865], ["O", "4d", 0, 0.3309, 0.0776], ["O", "8e", 0.2127, 0.3308, 0.6204]], "relaxed_in": "r²SCAN", "starting_structure": "a calculated one, made by putting other elements into a structure from the Materials Project or the Crystallography Open Database and relaxing it with the learned potential PET-OMat"}, "values": {"has_imaginary_modes": false, "highest_frequency_cm-1": 975, "optical_frequencies_at_gamma_cm-1": [88, 104, 107, 160, 167, 174, 205, 220, 231, 235, 245, 270, 270, 289, 322, 325, 360, 372, 379, 382, 450, 460, 472, 502, 551, 586, 624, 634, 673, 684, 691, 782, 785, 786, 801, 801, 802, 906, 916], "highest_longitudinal_frequency_at_gamma_cm-1": 975, "frequencies_at_zone_boundary_cm-1": {"q = (0, 1/2, 1/2)": [62, 89, 96, 113, 123, 134, 152, 160, 173, 182, 211, 212, 244, 255, 259, 284, 289, 307, 324, 348, 366, 381, 404, 407, 432, 460, 502, 536, 574, 653, 676, 696, 699, 730, 779, 786, 797, 808, 845, 854, 900, 917], "q = (0, 0, 1) ≡ (0, 1, 0)": [62, 70, 85, 86, 110, 122, 161, 168, 187, 199, 211, 214, 220, 250, 272, 283, 285, 344, 354, 376, 377, 384, 386, 434, 444, 457, 494, 537, 589, 600, 658, 663, 717, 730, 752, 782, 792, 797, 842, 868, 887, 940], "q = (1/2, 0, 1/2)": [82, 84, 94, 97, 114, 134, 147, 181, 182, 189, 206, 209, 219, 231, 257, 265, 292, 309, 340, 342, 385, 388, 416, 416, 433, 460, 501, 518, 605, 631, 662, 663, 734, 749, 777, 780, 804, 808, 825, 847, 902, 929], "q = (1/2, 1/2, 0)": [84, 84, 91, 105, 125, 138, 140, 146, 172, 184, 209, 225, 235, 241, 270, 272, 315, 323, 334, 338, 384, 407, 412, 432, 451, 459, 529, 529, 586, 608, 671, 675, 689, 701, 781, 792, 794, 796, 808, 843, 916, 952]}, "dispersion_cm-1": {"(ζ, 0, 0)": {"ζ = 0": [0, 0, 0, 88, 104, 136, 167, 174, 182, 205, 220, 231, 245, 258, 270, 270, 289, 325, 327, 360, 372, 379, 384, 460, 472, 490, 502, 551, 586, 624, 659, 673, 684, 700, 782, 785, 786, 801, 801, 822, 916, 975], "ζ = 1/2*": [59, 68, 91, 93, 114, 127, 133, 160, 163, 182, 207, 237, 238, 246, 278, 293, 311, 314, 338, 352, 360, 408, 410, 434, 443, 477, 520, 531, 592, 601, 669, 669, 697, 710, 764, 785, 790, 799, 820, 846, 908, 959], "ζ = 1": [62, 70, 85, 86, 110, 122, 161, 168, 187, 199, 211, 214, 220, 250, 272, 283, 285, 344, 354, 376, 377, 384, 386, 434, 444, 457, 494, 537, 589, 600, 658, 663, 717, 730, 752, 782, 792, 797, 842, 868, 887, 940]}, "(0, ζ, 0)": {"ζ = 0": [0, 0, 0, 104, 107, 113, 160, 167, 176, 220, 231, 235, 245, 248, 270, 273, 289, 322, 325, 360, 376, 379, 382, 450, 472, 491, 502, 551, 586, 624, 634, 684, 691, 691, 783, 785, 801, 801, 802, 906, 908, 916], "ζ = 1/2*": [66, 70, 96, 100, 109, 131, 137, 157, 194, 210, 211, 228, 241, 248, 255, 274, 298, 311, 342, 368, 369, 385, 410, 445, 446, 462, 501, 545, 583, 613, 645, 679, 705, 709, 774, 787, 796, 800, 808, 893, 895, 932], "ζ = 1": [62, 70, 85, 86, 110, 122, 161, 168, 187, 199, 211, 214, 220, 250, 272, 283, 285, 344, 354, 376, 377, 384, 386, 434, 444, 457, 494, 537, 589, 600, 658, 663, 717, 730, 752, 782, 792, 797, 842, 868, 887, 940]}, "(0, 0, ζ)": {"ζ = 0": [0, 0, 0, 88, 107, 117, 160, 174, 185, 205, 220, 235, 245, 249, 270, 270, 296, 322, 325, 365, 372, 382, 385, 450, 460, 490, 502, 551, 586, 634, 644, 673, 691, 718, 782, 785, 786, 801, 802, 899, 906, 916], "ζ = 1/2*": [75, 85, 89, 106, 124, 138, 157, 158, 167, 206, 207, 209, 213, 229, 259, 275, 294, 317, 342, 353, 368, 377, 411, 416, 422, 468, 514, 524, 584, 628, 667, 683, 717, 763, 774, 781, 799, 805, 831, 858, 898, 919], "ζ = 1": [62, 70, 85, 86, 110, 122, 161, 168, 187, 199, 211, 214, 220, 250, 272, 283, 285, 344, 354, 376, 377, 384, 386, 434, 444, 457, 494, 537, 589, 600, 658, 663, 717, 730, 752, 782, 792, 797, 842, 868, 887, 940]}}, "density_of_states": {"bin_width_cm-1": 50, "percent_of_modes": [0, 8, 8, 8, 9, 7, 7, 6, 7, 3, 4, 3, 3, 5, 4, 8, 6, 2, 4, 0]}, "mean_frequency_cm-1": 434, "mean_frequency_by_element_cm-1": {"Sr": 103, "Ca": 214, "Al": 492, "O": 473}, "debye_temperature_of_the_mean_frequency_K": 832, "widest_gap_cm-1": 0, "zero_point_energy_meV_per_atom": 80.6, "vibrational_free_energy_meV_per_atom": {"50 K": 80, "100 K": 79, "200 K": 71, "298 K": 57, "600 K": -21, "1000 K": -176}, "vibrational_entropy_J_per_K_mol_atoms": {"50 K": 1.1, "100 K": 4.3, "200 K": 11.1, "298 K": 17.2, "600 K": 31.2, "1000 K": 43.0}, "isochoric_heat_capacity_J_per_K_mol_atoms": {"50 K": 2.6, "100 K": 6.8, "200 K": 13.2, "298 K": 17.2, "600 K": 22.3, "1000 K": 23.9}, "isochoric_specific_heat_at_298_K_J_per_g_K": 0.663, "mean_on_site_force_constant_N_per_m": {"Sr": 71, "Ca": 125, "Al": 479, "O": 275}, "rms_displacement_along_one_axis_at_298_K_Å": {"Sr": 0.104, "Ca": 0.083, "Al": 0.071, "O": 0.094}, "rms_displacement_along_one_axis_at_0_K_Å": {"Sr": 0.046, "Ca": 0.048, "Al": 0.044, "O": 0.059}, "rms_displacement_by_axis_at_298_K_Å": {"Sr": {"a": 0.096, "b": 0.104, "c": 0.11}, "Ca": {"a": 0.086, "b": 0.081, "c": 0.082}, "Al": {"a": 0.074, "b": 0.068, "c": 0.07}, "O": {"a": 0.098, "b": 0.094, "c": 0.09}}}, "ground_state": {"method": "r²SCAN", "program": "dft", "energy_above_hull_meV_per_atom": 7, "magnetic_order": "none"}, "notes_on_the_results": {"notes": ["The zone's boundary is listed only where a wave doubles the cell. The softest mode there has 59% of its kinetic energy on Sr and 31% on O. Sr moves furthest.", "The spectrum has no gap wider than 6 cm⁻¹."]}, "run_times": {"this_property": ["r²SCAN single point, 25 runs (14 atoms, 64 k-points): 14 to 20 s each on 4 vCPUs (AMD EPYC), summing to 6.8 min.", "r²SCAN single point, 80 runs (28 atoms, 32 k-points): 8 to 17 s each on 16 vCPUs, summing to 13 min.", "r²SCAN DFPT permittivity and Born charges with their ground state (14 atoms, 72 k-points, further k-points of its own for the field's response): 11 s on 16 vCPUs (AMD EPYC).", "phonopy, phonon spectrum and thermal properties from given force constants (14 atoms): 9 s on 4 vCPUs (Intel Xeon).", "phonopy, phonon density of states from given force constants (14 atoms): 4 s on 4 vCPUs (Intel Xeon).", "phonopy, phonon dispersion from given force constants (14 atoms): 1 s on 4 vCPUs (Intel Xeon).", "Together these used 4.0 vCPU-hours."]}}